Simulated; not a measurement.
{"formula": "CuS2Cl", "space_group": "P2_1/c", "property": "electric field gradients and quadrupole couplings", "method": {"name": "r²SCAN+rVV10", "program": "dft", "known_error": "In our tests on 74 crystals, 83 quadrupole couplings of various elements lay typically 10% from the measured ones, and within 25% four times in five, though small ones can be far off."}, "notes": ["The gradients are for atoms at rest. Vzz is the tensor's principal value of largest size. A coupling is the size of eQVzz/h, for the isotope's tabulated quadrupole moment Q (Stone, IAEA, INDC(NDS)-0833, 2021). A site's number counts its element's sites in the structure's order.", "The remaining notes are on the crystal's structure and ground state.", "r²SCAN+rVV10 puts Cu's and Ag's filled d levels too high, so such a compound's gap is typically 0.6 to 1.1 eV too narrow, and can close."], "structure": {"cell": {"a": 7.382, "b": 4.701, "c": 11.315, "beta": 119.38}, "sites": [["Cu", "4e", 0.1837, 0.2062, 0.2468], ["S", "4e", 0.309, -0.0208, 0.6594], ["S", "4e", 0.4374, 0.6125, 0.8356], ["Cl", "4e", 0.1091, 0.0435, 0.89]], "relaxed_in": "r²SCAN+rVV10", "starting_structure": "a calculated one from the Open Quantum Materials Database"}, "values": {"sites": {"Cu": {"Vzz_1e21_V_per_m2": 5.57, "asymmetry": 0.48, "Vzz_axis": "at 38° to its shortest bond (to S)", "isotope": "63Cu", "quadrupole_coupling_size_MHz": 29.6, "highest_NQR_line_MHz": 15.4}, "S1": {"Vzz_1e21_V_per_m2": -15.5, "asymmetry": 0.77, "isotope": "33S", "quadrupole_coupling_size_MHz": 26.0, "highest_NQR_line_MHz": 14.2}, "S2": {"Vzz_1e21_V_per_m2": -15.8, "asymmetry": 0.77, "isotope": "33S", "quadrupole_coupling_size_MHz": 26.5, "highest_NQR_line_MHz": 14.5}, "Cl": {"Vzz_1e21_V_per_m2": -8.3, "asymmetry": 0.77, "isotope": "35Cl", "quadrupole_coupling_size_MHz": 16.4, "highest_NQR_line_MHz": 8.96}}}, "ground_state": {"method": "r²SCAN+rVV10", "program": "dft", "energy_above_hull_meV_per_atom": 0, "magnetic_order": "none"}, "notes_on_the_results": {"notes": ["By Löwdin's projections, Cu's d orbitals hold 9.70 electrons, and dxy + dx²−y² − (dxz + dyz)/2 − dz² is +0.04, with z along the axis of Vzz. These counts move charge from anions to cations, so they compare only between sites with like neighbours, and to about 0.03 electron. A positive imbalance makes Vzz more positive, but uneven p orbitals, which aren't counted, often outweigh it."]}, "run_times": {"this_property": ["r²SCAN+rVV10 single point with electric field gradients (16 atoms, 120 k-points): 14 s on 16 vCPUs (Intel Xeon).", "r²SCAN+rVV10 single point (16 atoms, 120 k-points): 12 s on 16 vCPUs (Intel Xeon).", "Together these used 6.9 vCPU-minutes."]}}